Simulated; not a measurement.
{"formula": "Ba2Pd6ZnAs", "space_group": "C2/m", "property": "optical response and colour of a metal", "method": {"name": "r²SCAN", "program": "dft", "known_error": "In our tests on 21 metals, its reflectance near 633 nm missed the measured one by 4 percentage points in the median, but by 19 to 28 in copper, TiN and AuAl₂, and in an earlier test by 38 in VN."}, "notes": ["The spectrum is that of independent particles, without local fields or spin–orbit coupling. The free electrons' damping isn't calculated, but taken as 0.1 eV. The transitions between bands are smeared by 0.1 eV, and their lifetimes, which would smooth peaks and dips, are left out.", "A reflectance is a flat surface's at normal incidence, and the colour is that of its mirror reflection in daylight. They and ε are means over polarisations. The film is free-standing and has that mean ε, and the sunlight is AM1.5G. The sphere is far smaller than the wavelength, and a value for a range is a mean over photon energy. The dip is the lowest clear local minimum from 390 to 750 nm, and its place is only rough.", "The lowest plasmon is taken as the first energy at which ε₁ rises through zero with an ε₂ under 2, or under 5 if that zero is sharp."], "values": {"unscreened_plasma_energy_of_free_electrons_eV": 2.3, "least_unscreened_plasma_energy_over_polarisations_eV": 1.58, "polarisation_of_plasmon_and_onset": "in the direction in which the crystal conducts best", "lowest_plasmon_eV": null, "interband_onset_eV": null, "reflectance_percent": {"450 nm": 52, "550 nm": 50, "633 nm": 48, "650 nm": 48}, "permittivity_at_633_nm": {"ε1": 5.8, "ε2": 18}, "dip_in_reflectance": {"wavelength_nm": 670, "reflectance_percent": 47}, "interband_ε2": {"0.5 eV": 18, "0.75 eV": 19, "1 eV": 23, "1.25 eV": 26, "1.5 eV": 20, "2 eV": 19, "3 eV": 11, "5 eV": 4.7}, "colour_CIELAB": {"L*": 76, "a*": -1, "b*": -1, "C*": 2}, "sunlight_absorbed_by_an_opaque_piece_percent": 49, "daylight_through_a_10_nm_film_percent": 24, "width_of_hyperbolic_range_eV": 0.0, "absorption_of_a_small_sphere_in_water_um2_per_um3": {"400 to 700 nm": 17, "700 to 1350 nm": 5.3}, "mean_interband_ε2_from_800_to_2500_nm": 22}, "structure": {"cell": {"a": 12.176, "b": 5.742, "c": 8.166, "beta": 130.06}, "sites": [["Ba", "4i", 0.2609, 0, 0.8085], ["Pd", "4i", 0.2472, 0, 0.3684], ["Pd", "8j", 0.0282, 0.238, 0.2925], ["Zn", "2a", 0, 0, 0], ["As", "2d", 0, 0.5, 0.5]], "relaxed_in": "r²SCAN", "starting_structure": "a calculated one from the Alexandria database"}, "ground_state": {"method": "r²SCAN", "program": "dft", "energy_above_hull_meV_per_atom": 74, "magnetic_order": "none"}, "notes_on_the_results": {"notes": ["The free electrons' plasma energy is 2.30 eV (3.0 along b, 2.2 at 17° from c and 1.6 at 57° from a). The plasmon is given for light polarised in the direction in which the crystal conducts best. That polarisation's ε₁ first rises through zero at 0.63 eV, but with an ε₂ of 19 that is too damped to count as a plasmon. That polarisation has no plasmon up to 24 eV.", "Up to 8 eV, the mean ε₂ of the transitions between bands has a local peak of 26 at 1.2 eV. For light polarised in the direction in which the crystal conducts best, the ε₂ of the transitions between bands is already over 1 at 0.3 eV, the lowest energy that is looked at, so no onset is given.", "At 633 nm, depending on the polarisation, the reflectance runs from 46 to 51%, a contrast of 5 points.", "The absorption of a small sphere of it in water has no strong, clear peak between 0.5 and 5 eV, but rises to 79 μm² per μm³ by 5 eV. The sphere's plasmon needs ε₁ near −3.5 and a small ε₂.", "From 4.70 eV to 8 eV, the highest that is looked at, ε₁ is negative for one polarisation and positive for another, and that is the widest of several such stretches. But to count as hyperbolic it has to be larger in size than ε₂ in both, and no such range is 0.05 eV wide. Within that stretch it comes nearest at 7.48 eV, where ε is −0.52 + 3.3i at 3° from c and 0.33 + 3.2i along b."]}, "run_times": {"this_property": ["r²SCAN single point with independent-particle optics (10 atoms, 288 k-points, 144-point k-mesh for the optics, 180 bands, k·p interpolation between the k-points): 73 s on 16 vCPUs (Intel Xeon)."]}}